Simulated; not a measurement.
{"formula": "C5H4BrNO3", "space_group": "Pna2_1", "property": "effective masses", "method": {"name": "r²SCAN+rVV10 without spin–orbit coupling or phonons, as the bare bands' conductivity masses, averaged over each edge's carriers at 300 K", "program": "The DFT code and BoltzTraP2 26.3.1"}, "notes": ["A carrier's mass is the harmonic mean over directions.", "The distance to the next band is the least at one k-point, among the states within 0.1 eV of the edge.", "A density-of-states mass gives the effective density of states at 300 K, and can lie under the conductivity mass where a band isn't parabolic.", "Values are capped at 50 mₑ. A heavier mass is only rough, and the interpolation's noise can make it far too light.", "Coordinates of k are in the reciprocal axes of the conventional cell.", "The remaining notes are on the crystal's structure and ground state.", "In a crystal of molecules, the gap in r²SCAN+rVV10 was typically 35 to 45% narrower than by G₀W₀ in our tests."], "structure": {"cell": {"a": 7.2, "b": 15.664, "c": 5.498}, "sites": [["C", "4a", 0.0734, 0.2012, 0], ["C", "4a", 0.1577, 0.2167, 0.2185], ["C", "4a", 0.166, 0.0778, 0.1269], ["C", "4a", 0.1871, 0.9853, 0.106], ["C", "4a", 0.2181, 0.136, 0.3009], ["H", "4a", 0.0555, 0.9521, 0.0846], ["H", "4a", 0.1738, 0.2779, 0.3056], ["H", "4a", 0.2072, 0.6225, 0.9667], ["H", "4a", 0.235, 0.4588, 0.7573], ["O", "4a", 0.0032, 0.3335, 0.8651], ["O", "4a", 0.0749, 0.1175, 0.9426], ["O", "4a", 0.0974, 0.7766, 0.1599], ["N", "4a", -0.0116, 0.2559, 0.831], ["Br", "4a", 0.1733, 0.4543, 0.3083]], "relaxed_in": "r²SCAN+rVV10", "starting_structure": "a measured one from the Crystallography Open Database"}, "values": {"electron_mass_mₑ": 5.6, "electron_masses_by_direction_mₑ": {"along c": 2.3, "along a": 11, "along b": "over 50"}, "electron_density_of_states_mass_mₑ": 10, "effective_density_of_conduction_states_at_300_K_per_cm3": 7.9e+20, "conduction_bottom_at": "zone-boundary point k = (0, 0.5, 0.5)", "distance_to_the_next_conduction_band_eV": 0.0, "hole_mass_mₑ": 17, "hole_masses_by_direction_mₑ": {"along c": 13, "along a": 14, "along b": 30}, "hole_density_of_states_mass_mₑ": 14, "effective_density_of_valence_states_at_300_K_per_cm3": 1.4e+21, "valence_top_at": "zone-boundary point k = (0, 0, 0.5)", "distance_to_the_next_valence_band_eV": 0.0}, "ground_state": {"method": "r²SCAN+rVV10", "program": "dft", "energy_above_hull_meV_per_atom": 546, "magnetic_order": "none"}, "notes_on_the_results": {"notes": ["The conduction band comes within 0.02 eV of its bottom at the zone-boundary point k = (0, 0, 0.5) too.", "Electrons, whose edge lies at the zone-boundary point k = (0, 0.5, 0.5): 2.26 mₑ along c, 11.0 along a and over 340 along b, with a harmonic mean of 5.58. Their band comes within 0.02 eV of that edge at the zone-boundary point k = (0, 0, 0.5), where the gap counts as direct. Their density-of-states mass, with all bands and valleys, is 9.99 mₑ. Two bands meet at the edge, to within 5 meV.", "The remaining notes are on the crystal's structure and ground state.", "Its volume ends 8% smaller than in the measured structure from which it began. The calculation leaves out thermal and zero-point expansion."], "on_the_method": {"known_error": "We have no test on crystals of molecules or on bands as narrow as its electrons' and holes', whose masses depend strongly on the functional, and whose real carriers often hop as small polarons."}}, "run_times": {"this_property": ["r²SCAN+rVV10 single point with band energies, 6 runs (56 atoms, 18 k-points): from 10 s (bands at 1 k-point) to 5.4 min (bands at 320 k-points) on 16 vCPUs, summing to 14 min.", "BoltzTraP2, band interpolation and Boltzmann transport (56 atoms, 8 bands, 339 irreducible k-points): 5 s on 4 vCPUs (AMD EPYC).", "Together these used 3.8 vCPU-hours."]}}